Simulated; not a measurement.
{"formula": "Ag2Mo2O7", "space_group": "P-1", "property": "orbital make-up of the electronic states", "method": {"name": "r²SCAN, with Löwdin's projections of the states", "program": "our DFT code", "known_error": "In our tests on 61 crystals, our DFT code and VASP agreed within 0.05 eV on a centre and 1 point on a share nine times in ten, but another choice of orbitals often changes a share by 10 to 60% of itself, and typically moves a centre by 0.1 eV, or by 0.3 for an early metal's d and 0.7 for a metal's p."}, "notes": ["Our DFT code projects the states on free atoms' orbitals, made orthogonal by Löwdin's method, and our own script averages over energy, so counts and shares are approximate.", "A shell's centre is the mean energy of the middle 80% of its filled states, over all its element's atoms, and its marks are the means around their 10% and 90% points. Its count includes its share of the bonds, so a formally empty shell has one too.", "What a shell has below the lowest energy that is counted, as in the 2s bands of N, O and F, is left out, so its count can be short.", "Energies are from the valence-band top, and states are counted down to −12 eV. A shell may have gaps between its marks, so its centre is a mean and needn't be a level. Weight in a distant band can pull a mark far out, and the centre too.", "The shares of the highest filled and the lowest empty state are means over any states that are degenerate with them. Those within 0.3 eV can differ, since a flatter band nearby can outweigh that state.", "The rest of the states lies in shells that aren't named, such as most elements' outer s, or in no orbital, as between the atoms. Most metals' empty p shells aren't projected on, so their neighbours' counts and shares take in part of that weight.", "The remaining notes are on the crystal's structure and ground state.", "A crystal with this formula and space group has been made, but this one began from another, predicted structure, and needn't have the same arrangement of atoms.", "r²SCAN puts Cu's and Ag's filled d levels too high, so such a compound's gap is typically 0.8 to 1.5 eV too narrow, and can close."], "caution": "The crystal's structure or ground state is in some doubt; see the notes after the results.", "values": {"filled_shells": {"Ag 4d": {"electrons_per_atom": 9.8, "centre_eV": -1.93, "lower_mark_eV": -3.8, "upper_mark_eV": -0.7}, "Mo 4d": {"electrons_per_atom": 3.4, "centre_eV": -5.13, "lower_mark_eV": -6.6, "upper_mark_eV": -2.5}, "O 2p": {"electrons_per_atom": 4.8, "centre_eV": -3.65, "lower_mark_eV": -6.1, "upper_mark_eV": -1.4}}, "shares_within_0.3_eV_of_the_valence_band_top_percent": {"Ag 4d": 56, "O 2p": 35, "Mo 4d": 5, "the rest": 4}, "shares_within_0.3_eV_of_the_conduction_band_bottom_percent": {"Mo 4d": 55, "O 2p": 20, "Ag 4d": 3, "the rest": 23}, "shares_of_the_highest_filled_state_percent": {"Ag 4d": 56, "O 2p": 37, "Mo 4d": 3, "the rest": 4}, "shares_of_the_lowest_empty_state_percent": {"Mo 4d": 60, "O 2p": 16, "Ag 4d": 3, "the rest": 21}}, "structure": {"cell": {"a": 6.016, "b": 7.688, "c": 7.332, "alpha": 117.72, "beta": 94.44, "gamma": 93.9}, "sites": [["Ag", "2i", 0.093, 0.1997, 0.1991], ["Ag", "2i", 0.3735, 0.9943, 0.7866], ["Mo", "2i", 0.1076, 0.731, 0.2362], ["Mo", "2i", 0.3607, 0.5126, 0.7965], ["O", "2i", 0.0642, 0.5806, 0.8801], ["O", "2i", 0.1913, 0.2478, 0.7846], ["O", "2i", 0.2166, 0.95, 0.2385], ["O", "2i", 0.1646, 0.771, 0.4887], ["O", "2i", 0.312, 0.4059, 0.5332], ["O", "2i", 0.38, 0.5897, 0.1437], ["O", "2i", 0.4838, 0.7551, 0.8736]], "relaxed_in": "r²SCAN", "starting_structure": "a calculated one from the Alexandria database"}, "ground_state": {"method": "r²SCAN", "program": "our DFT code", "energy_above_hull_meV_per_atom": 0, "magnetic_order": "none"}, "notes_on_the_results": {"notes": ["The remaining notes are on the crystal's structure and ground state.", "The crystal's relaxation moved far from the starting structure."]}, "run_times": {"this_property": ["Our DFT code, r²SCAN single point with density of states (22 atoms, 80 k-points, 720-point k-mesh for the density of states): 81 s on 16 vCPUs (AMD EPYC)."]}}